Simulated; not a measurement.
{"formula": "ZnPdScO4", "space_group": "C2/c", "property": "lattice thermal conductivity", "of": {"temperature_K": 300}, "method": {"name": "the phonons' Boltzmann equation with three-phonon, four-phonon and isotope scattering but none by spins, and wave-like tunnelling between branches, on forces from r²SCAN", "program": "The DFT code, phono3py 4.13 and FourPhonon 1.3, with our own scripts for the force constants", "known_error": "In our test of r²SCAN near 300 K on 44 crystals that are bonded in three dimensions, it lay typically 13% above single crystals' measured values and 50% above polycrystals', and one in ten was off by a factor of 2. None of those was a metal or a magnet, or held hydrogen."}, "notes": ["The conductivity is a mean over directions, for the perfect lattice as it is at 0 K, whether or not that survives to this temperature.", "The force constants were fitted to the forces in 50 randomly displaced supercells, with Born charges found by perturbation theory with PBEsol+U, on the crystal as relaxed in that, with a U of 3.5 eV on Pd.", "The strongest bonds set the cubic forces' share, which says little of a loosely held atom.", "The carriers' medians are weighted by the heat that each mode carries, and that of the free path needn't be the product of the other two. These medians follow whichever modes still carry the heat, so more scattering can raise them.", "Branches are counted from the lowest at each wavevector.", "The phonons' mesh has 630 wavevectors, and a listed mode's share of the heat is that of all its equivalent wavevectors together. The modes nearest Γ also stand for the longer waves that the mesh misses, so their shares, and those of the lowest frequencies, depend on the mesh.", "Tunnelling between branches is in the conductivity, and is left out of the shares of the heat and of the medians.", "The crystal is taken as perfectly ordered, and any mixing of its elements on one kind of site, as in a solid solution, would usually lower the conductivity, and greatly if their masses differ widely.", "An element's sites are numbered in the order in which the structure lists them.", "The heat capacity and the diffusivity too are the vibrations' alone.", "Wavevectors q are in the reciprocal axes of the conventional cell.", "The remaining notes are on the crystal's structure and ground state.", "r²SCAN can choose the wrong magnetic order, or give one to a crystal that really has none."], "caution": "The crystal's structure or ground state is in some doubt; see the notes after the results.", "structure": {"cell": {"a": 8.584, "b": 8.464, "c": 6.197, "beta": 133.33}, "sites": [["Zn", "4e", 0, 0.3649, 0.25], ["Pd", "4a", 0, 0, 0], ["Sc", "4c", 0.25, 0.25, 0], ["O", "8f", 0.0088, 0.2414, 0.5293], ["O", "8f", 0.2434, 0.0029, 0.0103]], "relaxed_in": "r²SCAN", "starting_structure": "a calculated one from the Alexandria database"}, "values": {"conductivity_W_per_m_K": 20, "conductivity_by_axis_W_per_m_K": {"a": 22, "b": 20, "c": 20}, "principal_conductivities_W_per_m_K": [18, 20, 22], "isotopically_pure_conductivity_W_per_m_K": 20, "conductivity_in_100_nm_grains_W_per_m_K": 8.9, "conductivity_by_axis_within_one_100_nm_grain_W_per_m_K": {"a": 10, "b": 8.2, "c": 8.3}, "frequency_below_which_heat_is_carried_in_100_nm_grains_cm-1": {"50%": 88, "90%": 218}, "percent_of_heat_by_the_lowest_three_branches_in_100_nm_grains": 69, "lattice_thermal_diffusivity_mm2_per_s": 7.2, "isochoric_heat_capacity_MJ_per_m3_K": 2.79, "heat_carriers": {"median_free_path_nm": 150, "median_speed_km_per_s": 3.1, "median_lifetime_ps": 38, "percent_of_heat_capacity_that_carries_half_the_heat": 0.62}, "frequency_below_which_heat_is_carried_cm-1": {"50%": 62, "90%": 149}, "percent_of_heat_by_frequency_cm-1": {"0 to 25": 9, "25 to 50": 27, "50 to 75": 25, "75 to 100": 18, "100 to 125": 7, "125 to 150": 3, "150 to 175": 2, "175 to 200": 2, "200 to 225": 1, "over 225": 4}, "percent_of_heat_by_branch": {"1": 29, "2": 37, "3": 20, "4": 2, "5": 1, "6": 1, "7 to 42": 10}, "modes_that_carry_the_most_heat": [{"branch": 2, "at": "q = (0, 1/7, 0)", "equivalent_wavevectors": 2, "frequency_cm-1": 19, "speed_km_per_s": 3.4, "lifetime_ps": 600, "percent_of_heat": 3.5}, {"branch": 2, "at": "q = (1/5, 0, −1/9)", "equivalent_wavevectors": 2, "frequency_cm-1": 27, "speed_km_per_s": 3.4, "lifetime_ps": 320, "percent_of_heat": 3.1}, {"branch": 1, "at": "q = (0, 1/7, 0)", "equivalent_wavevectors": 2, "frequency_cm-1": 18, "speed_km_per_s": 3.1, "lifetime_ps": 510, "percent_of_heat": 2.6}, {"branch": 2, "at": "q = (0, 1/7, 1/9)", "equivalent_wavevectors": 4, "frequency_cm-1": 34, "speed_km_per_s": 3.4, "lifetime_ps": 160, "percent_of_heat": 2.4}, {"branch": 2, "at": "q = (0, 0, 1/9)", "equivalent_wavevectors": 2, "frequency_cm-1": 28, "speed_km_per_s": 3.3, "lifetime_ps": 240, "percent_of_heat": 2.2}, {"branch": 3, "at": "q = (1/5, 1/7, −1/9)", "equivalent_wavevectors": 4, "frequency_cm-1": 64, "speed_km_per_s": 6.3, "lifetime_ps": 42, "percent_of_heat": 2.2}, {"branch": 1, "at": "q = (0, 0, 1/9)", "equivalent_wavevectors": 2, "frequency_cm-1": 25, "speed_km_per_s": 3.0, "lifetime_ps": 280, "percent_of_heat": 2.2}, {"branch": 3, "at": "q = (0, 1/7, 0)", "equivalent_wavevectors": 2, "frequency_cm-1": 35, "speed_km_per_s": 6.2, "lifetime_ps": 100, "percent_of_heat": 2.1}], "heat_capacity_weighted_anharmonic_linewidth_percent_of_frequency": 1.3, "cubic_forces_at_classical_thermal_displacements_percent_of_harmonic": 18, "four_phonon_percent_of_heat_carrying_phonons_scattering": 5, "tunnelling_percent_of_conductivity": 2}, "ground_state": {"method": "r²SCAN", "program": "dft", "energy_above_hull_meV_per_atom": 84, "magnetic_order": "antiferromagnetic"}, "notes_on_the_results": {"notes": ["The direction of the lowest principal value lies 11° from the normal to a and b.", "The forces are those of the antiferromagnetic state that was calculated, at 0 K. Its spins then have less symmetry than the crystal, so the fit averages the force constants over their domains, and misses the harmonic forces by 1.5%. Heat that the spins carry is left out, and so is their scattering of phonons. That scattering would lower the lattice's part, above all where the spins are disordered. In our test at 300 K, MnF₂, MnO and MnTe, and NiO and Fe₂O₃ with a U, came out at 0.7 to 1.4 times their measured conductivities, but Cr₂O₃ at 3.4 times.", "The conductivity would be 5% higher without four-phonon scattering, and 1% lower in the relaxation-time approximation.", "Our own correction for the longest sound waves, which phono3py's mesh samples poorly, gives 15% of the conductivity.", "The grains' walls are taken to scatter every phonon. The conductivity in grains includes 0.34 W/(m K) of tunnelling, which was calculated again with the walls' scattering added to the modes' widths. The values by axis within one grain include tunnelling.", "By the fitted force constants, the lowest optical mode at Γ is 118 cm⁻¹, with 38% of its kinetic energy on Pd, 30% on Sc, 18% on Zn and 14% on O; and the lowest mode of the waves that double the cell, at q = (1/2, 1/2, 1/2), is 77 cm⁻¹, with 35% of its kinetic energy on Pd, 26% on Sc, 25% on O (13% on O2 and 12% on O1) and 14% on Zn. A mode can be low because its atoms are heavy, so these shares needn't show which atom is held most loosely.", "A separate calculation of its harmonic spectrum, by frozen waves, found no imaginary mode at its own wavevectors.", "The remaining notes are on the crystal's structure and ground state.", "The crystal's relaxation began in space group Imma with 14 atoms in the primitive cell, and didn't keep that symmetry.", "Without a U, the gap in r²SCAN of a compound with moments on an open d shell can be several times too narrow."]}, "run_times": {"this_property": ["Drawing of randomly displaced supercells: 3 s on 4 vCPUs (AMD EPYC).", "r²SCAN single point, 54 runs (spin-polarised): from 46 s (84 atoms, 18 k-points) to 9.8 min (140 atoms, 18 k-points) on 16 vCPUs, summing to 2.1 h.", "PBEsol+U single point, 6 runs (28 atoms, 32 k-points, spin-polarised): 27 to 44 s each on 4 vCPUs (Intel Xeon), summing to 3.6 min.", "PBEsol+U single point, 2 runs (28 atoms, spin-polarised): 16 s (108 k-points) and 28 s (144 k-points) on 16 vCPUs (AMD EPYC).", "PBEsol+U search for the lowest filling of the orbitals (28 atoms, 8 k-points, spin-polarised, light settings): 24 s on 4 vCPUs (Intel Xeon).", "PBEsol+U relaxation (28 atoms, 72 k-points, spin-polarised, 7 steps): 38 s on 16 vCPUs (AMD EPYC).", "PBEsol+U single point with band energies, 3 runs (28 atoms, 108 k-points, spin-polarised): from 31 s (bands at 35 k-points) to 66 s (bands at 150 k-points) on 16 vCPUs (AMD EPYC), summing to 2.1 min.", "PBEsol+U DFPT permittivity and Born charges with their ground state (28 atoms, 72 k-points, further k-points of its own for the field's response, spin-polarised): 2.7 min on 16 vCPUs (AMD EPYC).", "phono3py and FourPhonon, phonon Boltzmann transport with three-phonon scattering and randomly sampled four-phonon processes, after a fit of force constants to given forces (14 atoms, 630 three-phonon q-points): 6.2 min on 16 vCPUs (AMD EPYC).", "Together these used 37 vCPU-hours."]}}